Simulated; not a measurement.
{"formula": "RbCd(CO3)F", "space_group": "P-6c2", "property": "elastic stiffness", "method": {"name": "r²SCAN, from the stresses under strains of about 1% with the atoms relaxed, at 0 K", "program": "dft", "known_error": "In our tests of r²SCAN on semiconductors and insulators without moments, the bulk modulus was typically 6% from the measured one (167 crystals), and the shear modulus 4%, mostly too high (57)."}, "notes": ["The constants are the independent ones, in Voigt's notation, with x along a and y in the plane of a and b.", "The first three moduli are a polycrystal's, as Hill's means of Reuss's and Voigt's bounds, and they give the sound speeds and the Debye temperature. The hydrostatic bulk modulus is a single crystal's, in the limit of zero pressure. The minimum conductivity is Cahill's estimate of what vibrations alone would carry in the same solid fully disordered, at high temperature, and isn't the crystal's.", "An elastically stable crystal can still have unstable vibrations.", "The remaining notes are on the crystal's structure and ground state.", "The gap in r²SCAN is typically 20 to 30% too narrow, by our tests."], "structure": {"cell": {"a": 5.215, "c": 9.093}, "sites": [["Rb", "2a", 0, 0, 0], ["Cd", "2d", "1/3", "2/3", 0.25], ["C", "2f", "2/3", "1/3", 0.25], ["O", "6k", 0.3952, 0.1231, 0.25], ["F", "2c", "1/3", "2/3", 0]], "relaxed_in": "r²SCAN", "starting_structure": "a measured one from the Crystallography Open Database"}, "values": {"bulk_modulus_GPa": 48.6, "shear_modulus_GPa": 19.1, "young_modulus_GPa": 50.7, "poisson_ratio": 0.33, "elastically_stable": true, "elastic_constants_GPa": {"C11": 74.3, "C12": 33.7, "C13": 32.3, "C33": 94.8, "C44": 14.9}, "density_g_per_cm3": 4.29, "hydrostatic_bulk_modulus_GPa": 48.4, "bulk_modulus_bounds_GPa": [48.4, 48.9], "shear_modulus_bounds_GPa": [18.5, 19.7], "universal_anisotropy_index": 0.32, "bulk_over_shear_modulus": 2.54, "young_moduli_along_x_y_z_GPa": [55.2, 55.2, 75.5], "linear_compressibilities_along_x_y_z_per_TPa": [7.67, 7.67, 5.32], "longitudinal_sound_speed_km_per_s": 4.15, "transverse_sound_speed_km_per_s": 2.11, "mean_sound_speed_km_per_s": 2.37, "debye_temperature_K": 284, "minimum_lattice_thermal_conductivity_W_per_m_K": 0.76}, "ground_state": {"method": "r²SCAN", "program": "dft", "energy_above_hull_meV_per_atom": 0, "magnetic_order": "none"}, "run_times": {"this_property": ["r²SCAN relaxation in a fixed cell for the elastic constants, 3 runs (14 atoms, 144 k-points): from 22 s (2 steps) to 33 s (3 steps) on 4 vCPUs (AMD EPYC), summing to 86 s.", "r²SCAN relaxation in a fixed cell for the elastic constants, 2 runs (14 atoms, 144 k-points, 5 steps): 24 to 26 s each on 16 vCPUs (AMD EPYC).", "Together these used 19 vCPU-minutes."]}}